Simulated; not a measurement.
{"formula": "YFeB4", "space_group": "Pbam", "property": "a calculation that gave no result", "of": {"calculation": "magnetocrystalline anisotropy", "settings": {"functional": "r2SCAN", "self-consistent": false}}, "method": {"name": "magnetocrystalline anisotropy, for the crystal as relaxed in r²SCAN", "program": "dft"}, "notes": ["The remaining notes are on the crystal's structure and ground state.", "r²SCAN can give a metal moments that are too large, or that the real one lacks, and can choose the wrong order."], "caution": "The crystal's structure or ground state is in some doubt; see the notes after the results.", "structure": {"cell": {"a": 5.894, "b": 11.407, "c": 3.418}, "sites": [["Y", "4g", 0.1266, 0.15, 0], ["Fe", "4g", 0.1275, 0.4155, 0], ["B", "4h", 0.0228, 0.6907, 0.5], ["B", "4h", 0.1125, 0.5465, 0.5], ["B", "4h", 0.1395, 0.9675, 0.5], ["B", "4h", 0.2189, 0.8166, 0.5]], "relaxed_in": "r²SCAN", "starting_structure": "a calculated one from the Materials Project"}, "ground_state": {"method": "r²SCAN", "program": "dft", "energy_above_hull_meV_per_atom": 0, "magnetic_order": "antiferromagnetic", "kind_of_order_is_decided_in_this_method": false}, "notes_on_the_results": {"notes": ["The anisotropy is not settled, since the spins' response to spin–orbit coupling comes out unstable. An unstable response may be the method's fault, or the calculated collinear order may be no minimum.", "The remaining notes are on the crystal's structure and ground state.", "The magnetic order is undecided, since the lowest states are too close to rank with confidence."]}, "run_times": {"this_calculation": ["r²SCAN single point with force-theorem magnetic anisotropy, stopped by an error, 3 runs (24 atoms, 216 k-points, spin-polarised): 96 s to 3.2 min each on 16 vCPUs (AMD EPYC), summing to 6.4 min."]}}